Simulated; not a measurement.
{"formula": "NH4In(HPO3)2", "space_group": "P6_3mc", "property": "dielectric response", "method": {"name": "r²SCAN perturbation theory for the field, and r²SCAN+rVV10 finite displacements for the vibrations, at 0 K", "program": "dft", "known_error": "In our tests against measurements, in r²SCAN, electronic permittivities of main-group and closed-shell compounds were typically 4% too high (65 crystals), but no tested crystal was molecular or hydrogen-bonded."}, "notes": ["Harmonic stretches of bonds to H lie several per cent above the real ones.", "The indices and the reflectance, at normal incidence, hold well below the gap and above the vibrations, and the polarisability is by Clausius and Mossotti's relation. A single permittivity is a mean over directions, and the single index and the reflectance follow from the mean electronic permittivity. The principal indices are listed lowest first, and the birefringence is their spread.", "Tensors have x along a and y in the plane of a and b, and a Born tensor is that of the atom at its site's listed position, with a row for each direction of the field. An element's sites are numbered in the structure's order.", "The listed frequencies are harmonic, at Γ and transverse, with each degenerate set given once, and a negative one is imaginary. Stability away from Γ wasn't calculated.", "The remaining notes are on the crystal's structure and ground state.", "The gap in r²SCAN+rVV10 is typically 20 to 30% too narrow, by our tests."], "values": {"static_permittivity": null, "electronic_permittivity": 2.57, "ionic_permittivity": null, "refractive_index": 1.6, "principal_refractive_indices": [1.558, 1.626, 1.626], "birefringence": 0.068, "reflectance_below_the_gap": 0.054, "electronic_polarisability_Å3_per_formula_unit": 13.8, "static_permittivity_tensor": null, "electronic_permittivity_tensor": [[2.64, 0, 0], [0, 2.64, 0], [0, 0, 2.43]], "born_charges_e": [{"site": "N", "mean": -0.59, "tensor": [[-0.58, 0, 0], [0, -0.58, 0], [0, 0, -0.61]]}, {"site": "H1", "mean": -0.19, "tensor": [[-0.19, 0, 0], [0, -0.19, 0], [0, 0, -0.18]]}, {"site": "H2", "mean": -0.25, "tensor": [[-0.23, 0, 0], [0, -0.23, 0], [0, 0, -0.29]]}, {"site": "H3", "mean": 0.5, "tensor": [[0.39, 0, 0], [0, 0.39, 0], [0, 0, 0.71]]}, {"site": "H4", "mean": 0.48, "tensor": [[0.52, -0.03, 0.12], [-0.03, 0.49, -0.07], [0.15, -0.09, 0.41]]}, {"site": "In", "mean": 3.45, "tensor": [[3.75, 0, 0], [0, 3.75, 0], [0, 0, 2.85]]}, {"site": "P1", "mean": 2.8, "tensor": [[3.49, 0, 0], [0, 3.49, 0], [0, 0, 1.42]]}, {"site": "P2", "mean": 3.01, "tensor": [[3.54, 0, 0], [0, 3.54, 0], [0, 0, 1.96]]}, {"site": "O1", "mean": -1.68, "tensor": [[-2.31, 0.61, 0.15], [0.61, -1.6, -0.09], [0.04, -0.02, -1.13]]}, {"site": "O2", "mean": -1.71, "tensor": [[-2.36, 0.72, 0.55], [0.72, -1.53, -0.31], [0.46, -0.27, -1.24]]}], "infrared_active_frequencies_cm-1": [-86, 112, 155, 196, 210, 219, 261, 273, 309, 439, 482, 535, 636, 1004, 1028, 1033, 1044, 1073, 1107, 1407, 1500, 1685, 2489, 2506, 3346, 3411, 3458], "permittivity_that_each_adds": null, "other_optical_frequencies_cm-1": [-339, -339, -76, 34, 37, 54, 69, 95, 158, 161, 161, 191, 196, 255, 263, 282, 310, 438, 482, 555, 659, 1005, 1029, 1031, 1044, 1088, 1109, 1406, 1511, 1684, 2492, 2507, 3347, 3411, 3470], "highest_polar_longitudinal_frequency_cm-1": 3470}, "structure": {"cell": {"a": 5.456, "c": 13.004}, "sites": [["N", "2b", "1/3", "2/3", 0], ["H", "2a", 0, 0, 0.2439], ["H", "2b", "1/3", "2/3", 0.4384], ["H", "2b", "1/3", "2/3", 0.9214], ["H", "6c", 0.4354, 0.5646, 0.0266], ["In", "2b", "1/3", "2/3", 0.7013], ["P", "2a", 0, 0, 0.1364], ["P", "2b", "1/3", "2/3", 0.3307], ["O", "6c", 0.1542, 0.8458, 0.5996], ["O", "6c", 0.4886, 0.5114, 0.2998]], "relaxed_in": "r²SCAN+rVV10", "starting_structure": "a measured one from the Crystallography Open Database"}, "ground_state": {"method": "r²SCAN+rVV10", "program": "dft", "energy_above_hull_meV_per_atom": 12, "magnetic_order": "none"}, "notes_on_the_results": {"notes": ["The static permittivity is too unsure to count as a result. A vibration at Γ is imaginary, at 339i cm⁻¹, so in r²SCAN+rVV10 the crystal would distort, unless zero-point motion or heat holds it. The ions' response holds only at a minimum. Moving the atoms along the vibration at 339i cm⁻¹ would lower the space group to P6_3. From the electrons and the real vibrations alone, the static permittivity would be 5.74 in the plane of a and b and 4.33 along c, with a mean of 5.27. That leaves out a polar vibration that came out imaginary or at zero, so a real crystal's value may be far higher for a field along that vibration's dipole.", "The lowest optical vibration's kinetic energy is 94% H, and the highest one's 92% H.", "By site, the lowest vibration's kinetic energy is 94% H4."]}, "run_times": {"this_property": ["r²SCAN+rVV10 finite-difference Γ-point phonons with their ground state (32 atoms, 50 k-points): 2.0 min on 16 vCPUs (AMD EPYC).", "r²SCAN DFPT permittivity and Born charges with their ground state (32 atoms, 50 k-points, further k-points of its own for the field's response): 19 s on 16 vCPUs (AMD EPYC).", "Together these used 37 vCPU-minutes."]}}